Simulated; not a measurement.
{"formula": "HfGeMoO6", "space_group": "P4_2nm", "property": "relaxed structure and formation energy", "method": {"name": "r²SCAN+U (U = 2.7 eV on Mo)", "program": "dft", "known_error": "On oxides and halides with a U in our tests, it missed measured formation enthalpies by 0.03 eV per atom and volumes by 1% on average. Its competing phases and elements may have used any of our builds. Put on one zero, their energies agreed within 0.13 meV per atom in nine of ten, but about one magnetic run in fifty ended in another state."}, "notes": ["A learned potential took the relaxation's first steps, and DFT finished it. No distortion of lower symmetry was looked for, except any that an order of spins or orbitals brings, so the crystal may be unstable against one.", "The values with spin–orbit coupling rest on a further run, with no atom moved and the spins started along c. All the others leave it out.", "The hull is built from a list of measured and predicted phases of these elements, in the same method. Most of those were relaxed by a learned potential and then loosely by DFT, which in a few left the potential's cell as it was.", "The energies of the metals with a U, and of O₂, F₂ and Cl₂, each have a shift that is fitted to measured formation enthalpies.", "A label such as O1 counts that element's sites, in the structure's order.", "Our list of phases has no other structure of this formula, so none was compared.", "Its gap is called direct or indirect in the zone of the magnetic cell, which is twice as large as the crystal's primitive cell and folds its bands.", "The gap in r²SCAN+U may be too narrow, but a U on Mo or W can also open a gap in a crystal that is really a metal.", "r²SCAN+U can choose the wrong magnetic order, or give one to a crystal that really has none."], "caution": "Some of these results are doubtful; see the notes after them.", "structure": {"cell": {"a": 4.65, "c": 9.259}, "sites": [["Hf", "2a", 0, 0, 0], ["Ge", "2a", 0, 0, 0.3376], ["Mo", "2a", 0, 0, 0.6715], ["O", "4c", 0.1868, 0.1868, 0.4942], ["O", "4c", 0.1936, 0.1936, 0.1813], ["O", "4c", 0.2117, 0.2117, 0.8365]], "relaxed_in": "r²SCAN+U (U = 2.7 eV on Mo)", "before_relaxation": {"source": "a calculated one from the Alexandria database", "space_group": "P4_2nm", "cell": {"a": 4.708, "c": 9.362}, "sites": [["Hf", "2a", 0, 0, 0], ["Ge", "2a", 0, 0, 0.3378], ["Mo", "2a", 0, 0, 0.6716], ["O", "4c", 0.1883, 0.1883, 0.4943], ["O", "4c", 0.1919, 0.1919, 0.18], ["O", "4c", 0.2103, 0.2103, 0.8381]]}}, "values": {"formation_energy_eV_per_atom": -2.555, "energy_above_hull_meV_per_atom": 80, "band_gap_eV": 1.52, "gap_is_direct": false, "least_direct_gap_eV": 1.56, "density_g_per_cm3": 7.35, "volume_Å3_per_atom": 11.12, "magnetic_order": "antiferromagnetic", "kind_of_order_is_decided_in_this_method": true, "net_moment_μB_per_formula_unit": 0.0, "formation_energy_with_spin_orbit_eV_per_atom": -2.553, "band_gap_with_spin_orbit_eV": 1.52, "dimensions_of_bonding": 3, "is_polar": true, "nearest_neighbours_Å": {"Ge–O": 1.9, "Mo–O": 2.02, "Hf–O": 2.06}, "neighbours": {"Hf": "6 O (4 at 2.06 and 2 at 2.11 Å) [HfO₆ octahedron, angles 74 to 100°]", "Ge": "6 O (4 at 1.90 and 2 at 1.93 Å) [GeO₆ octahedron, angles 81 to 98°]", "Mo": "6 O (2 at 2.02, 2 at 2.05 and 2 at 2.07 Å) [MoO₆ octahedron, angles 74 to 101°]", "O1": "1 Ge at 1.90 Å, 1 Mo at 2.05 Å and 1 Hf at 2.06 Å", "O2": "1 Ge at 1.93 Å, 1 Mo at 2.02 Å and 1 Hf at 2.11 Å", "O3": "1 Ge at 1.90 Å, 1 Hf at 2.06 Å and 1 Mo at 2.07 Å"}, "shortest_distances_of_other_pairs_Å": {"Hf–Mo": 3.04, "Ge–Mo": 3.09, "Hf–Ge": 3.13}, "lowest_mixture_of_other_formulas": [{"formula": "HfGeO4", "space_group": "I4_1/a", "share_of_atoms": 0.667, "formation_energy_eV_per_atom": -2.927, "structure_is_from": "the Materials Project"}, {"formula": "MoO2", "space_group": "P4_2/mnm", "share_of_atoms": 0.333, "formation_energy_eV_per_atom": -2.052, "structure_is_from": "the Materials Project"}], "energy_above_that_mixture_meV_per_atom": 80}, "notes_on_the_results": {"notes": ["Through its 6 O, Hf shares edges with 1 Ge and 1 Mo, and corners with 4 Ge and 4 Mo. Through its 6 O, Ge shares edges with 1 Hf and 1 Mo, and corners with 4 Hf and 4 Mo. Through its 6 O, Mo shares edges with 1 Hf and 1 Ge, and corners with 4 Hf and 4 Ge.", "The formation energy is relative to hcp Hf, diamond Ge, Mo's fitted energy and O₂'s fitted energy.", "Occupations of the d shells' natural orbitals, out of 1 for each spin, with U = 2.7 eV on Mo: Mo, majority 0.97, 0.96, 0.35 × 2, 0.28 and minority 0.32 × 2, 0.20, 0.16, 0.11.", "The electrons with a U may settle in several states, and this is the lowest that a search found in this cell."]}, "run_times": {"relaxation_and_ground_state": ["The learned potential PET-MAD, first guess at the structure, which DFT may not use (18 atoms): 19 s on 4 vCPUs (Intel Xeon).", "r²SCAN+U single point, 13 runs: from 11 s (18 atoms, 75 k-points, light settings) to 57 s (18 atoms, 200 k-points, spin-polarised) on 4 vCPUs (AMD EPYC), summing to 6.5 min.", "r²SCAN+U single point, 5 runs (36 atoms, spin-polarised): from 17 s (32 k-points, light settings) to 40 s (100 k-points) on 16 vCPUs (AMD EPYC), summing to 2.3 min.", "r²SCAN+U search for the lowest filling of the orbitals, 2 runs (spin-polarised, light settings): 28 s (36 atoms, 9 k-points) and 3.4 min (18 atoms, 18 k-points) on 4 vCPUs (AMD EPYC).", "r²SCAN+U relaxation (18 atoms, 75 k-points, spin-polarised, 7 steps): 15 s on 16 vCPUs (AMD EPYC).", "r²SCAN+U relaxation (18 atoms, 75 k-points, 7 steps): 29 s on 4 vCPUs (AMD EPYC).", "r²SCAN+U single point with band energies, 3 runs (36 atoms, spin-polarised): from 25 s (3×3×3 k-mesh, bands at 13 k-points) to 62 s (100 k-points, bands at 41 k-points) on 16 vCPUs (AMD EPYC), summing to 2.4 min.", "r²SCAN+U+SOC single point with band energies (36 atoms, 3×3×3 k-mesh, bands at 13 k-points): 54 s on 16 vCPUs (AMD EPYC).", "Together these used 2.3 vCPU-hours."]}}